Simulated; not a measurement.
{"material": "amorphous SiO₂/largely crystalline HfO₂ with an oxide layer of 75% In and 25% Ho", "family": "dipole layers between amorphous silica and largely crystalline hafnia", "design": {"dopant": "Ho", "codopant": "In", "share": 75}, "added_cations_1e14_per_cm2": {"Ho": 1.81, "In": 5.44}, "method": "Learned potentials made this structure. NEP89 quenched the two films, and PET-MAD relaxed them, and then, with every mass set to 25 u, melted the middle of the stack at 5000 K, held it at 3200 K for 4.5 ps, cooled it to 1400 K in 9 ps and then to 100 K, and relaxed it. r²SCAN in our DFT code at 500 eV (PAW, Γ point, dipole correction) then relaxed it for up to 12 steps, towards 0.12 eV/Å. Atoms tagged 0 stayed where the potentials put them, and those tagged 2 moved as one body. The undoped stacks' and crystalline oxides' values were calculated beforehand in our DFT code, with the same PAW files. A threshold shift is the vacuum step of a blank, which is the same stack with a layer of HfO₂, less this stack's. The learned potential is poor for open 4f shells, so it melted Y in place of Ho, and only the DFT relaxation tells the two apart. There Ho is trivalent, with its 4f electrons held in the core, so their levels are left out of the gap.", "check_against_measurements": "This method missed its check: for six elements, differences between mean shifts were 0.32 V off, where 0.25 was allowed and predicting no change gives 0.44. That supports a large change's direction, and not its size. The other quantities are unchecked. No measured shift was compared for Ho. No measured shift was compared for In.", "limits": "There is no silicon channel, gate metal or fixed charge, and the layer was put at the interface by hand. The potentials have no explicit long-range electrostatics. PET-MAD's energies favour large dipoles more than r²SCAN's do, so it probably exaggerates differences between layers. The slab's free faces can set its gap. The melt's height is fixed by an assumed volume for each oxide, which the added thickness mostly repeats.", "note": "This is one small glass. Its step scatters from glass to glass by 0.6 to 1.2 V, depending on the layer, so only the mean of many is a prediction. A state's shares are as our DFT code divides it among the atoms, and another division would give other shares.", "caution": "Some of these results are doubtful; see the notes after them.", "zero_of_the_shifts": "The blank only adds HfO₂ to HfO₂, which should shift nothing, yet its vacuum step lies 0.26 ± 0.05 V from that of the stack with no layer, for an unknown cause. So the zero of these shifts is unsure by about that much, and those from the blank were mostly more negative than the measured ones. This layer's mean shift is negative from the blank and positive from the stack with no layer, so the calculation doesn't show which way it moves a threshold.", "threshold_shift_of_all_cells_V": {"mean": -0.193, "standard_error": 0.067, "cells": 126, "mean_from_the_stack_with_no_layer": 0.059}, "r2SCAN": {"vacuum_step_hafnia_less_silica_eV": 0.098, "slab_gap_eV": 2.573, "highest_filled_state_shares": {"O": 0.96, "Si": 0.0, "Hf": 0.04, "In": 0.0, "Ho": 0.0}, "lowest_empty_state_shares": {"O": 0.56, "Si": 0.03, "Hf": 0.04, "In": 0.35, "Ho": 0.02}, "threshold_shift_V": -1.2, "largest_force_left_eV_per_angstrom": 0.05, "dopants": {"Ho": {"effective_coordination_number": 5.07, "oxygen_bond_angstrom": 2.262, "share_of_its_oxygens_on_Si": 0.2, "share_of_its_oxygens_on_Hf": 0.6}, "In": {"effective_coordination_number": 5.09, "oxygen_bond_angstrom": 2.153, "share_of_its_oxygens_on_Si": 0.22, "share_of_its_oxygens_on_Hf": 0.7}}, "Si_O_Si_bridges": 43, "oxygens_on_one_Si": 10, "O_O_bonds": 0}, "structure_from_the_learned_potentials": {"cell_angstrom": [10.5, 10.5, 29.0], "elements": "O Si O Si O O Si Si O Si O Si O O O O Si O O O O Si Si O O O Si O O O O O Si O O O O Si O O O O Si O O Si Si Si O O O Si O O Si O O O O O O Si Si O O O O O Si Si Si Si O O O O O Hf O Hf O Hf O O O O Hf O O O Hf O O O Hf Hf O O O O O Hf O O O Hf O O O O O Hf Hf Hf Hf Hf Hf O O Hf O O O O Hf Hf O Hf O O Hf O Hf O O O O Hf Hf Hf O O O O O O O O In O In In In O In Ho O O Ho O In O O O", "tags": "11000111100000111010100001100110101010001001010000001100100111111111110012121112111122121221121111122122122212211212212221221212222211112212121111111111111111111111", "positions_angstrom": [[2.784, 0.54, 13.242], [6.871, 1.564, 12.58], [5.775, 4.204, 5.586], [0.482, 7.724, 6.229], [7.397, 4.171, 7.596], [2.982, 3.785, 9.995], [5.812, 0.822, 10.053], [4.11, 7.563, 11.594], [6.539, 5.062, 10.517], [7.151, 4.893, 6.149], [1.87, 5.605, 8.465], [2.647, 4.184, 8.475], [4.549, 8.046, 6.487], [10.038, 4.964, 7.461], [6.624, 2.178, 9.58], [3.582, 0.257, 18.099], [6.434, 6.523, 9.814], [0.224, 9.252, 5.685], [7.716, 7.538, 9.618], [6.677, 8.81, 7.6], [5.661, 0.981, 11.653], [1.114, 0.074, 6.138], [10.056, 5.0, 5.83], [2.691, 8.866, 8.39], [0.391, 0.531, 7.506], [9.986, 5.967, 12.459], [3.071, 4.707, 11.323], [0.072, 7.45, 7.805], [1.223, 1.496, 5.356], [1.583, 4.563, 11.944], [8.544, 8.619, 13.004], [8.544, 4.627, 5.325], [3.17, 9.852, 9.666], [0.797, 4.043, 5.349], [4.44, 4.298, 12.088], [3.434, 2.932, 5.641], [6.843, 10.067, 9.952], [5.918, 7.465, 7.118], [4.088, 4.281, 7.74], [10.306, 6.548, 5.347], [1.444, 5.471, 16.038], [8.363, 1.619, 7.691], [0.286, 5.98, 8.485], [0.446, 1.218, 12.202], [2.669, 10.062, 6.191], [6.075, 4.535, 12.059], [9.507, 0.617, 8.313], [7.537, 9.067, 8.946], [5.611, 6.534, 8.411], [2.092, 7.518, 6.177], [8.942, 9.605, 8.418], [4.738, 3.371, 6.543], [8.361, 1.241, 12.016], [9.789, 1.242, 9.794], [7.131, 2.637, 8.081], [1.788, 3.089, 7.603], [10.352, 5.664, 10.003], [5.706, 2.26, 7.314], [6.842, 6.506, 6.181], [6.662, 8.128, 14.885], [4.438, 0.352, 9.308], [9.733, 1.795, 11.315], [0.319, 6.624, 16.126], [5.672, 7.399, 11.002], [3.228, 6.319, 11.089], [4.434, 7.714, 13.16], [3.652, 8.864, 10.84], [2.085, 0.236, 10.476], [1.711, 0.163, 12.118], [0.046, 4.862, 11.431], [1.808, 2.898, 5.965], [3.081, 8.616, 6.825], [0.565, 7.597, 14.817], [1.884, 9.072, 23.671], [7.043, 0.297, 17.891], [5.384, 9.07, 23.667], [0.19, 5.138, 18.292], [0.311, 6.762, 19.523], [3.762, 7.933, 17.641], [3.635, 2.673, 23.233], [1.804, 0.36, 20.076], [3.552, 1.577, 19.588], [8.78, 8.77, 16.312], [6.927, 8.164, 17.913], [3.637, 4.142, 21.842], [7.136, 4.141, 21.851], [7.535, 6.925, 16.382], [1.893, 6.629, 23.615], [8.787, 0.249, 19.935], [0.134, 4.145, 21.854], [7.134, 2.668, 23.237], [1.963, 2.732, 19.159], [5.707, 6.006, 16.136], [8.884, 6.628, 23.622], [3.628, 6.641, 19.434], [0.156, 1.527, 19.517], [5.444, 0.252, 19.979], [1.945, 8.001, 19.55], [1.943, 5.562, 20.087], [1.888, 3.821, 23.663], [7.138, 1.416, 21.651], [5.207, 9.481, 18.223], [3.643, 6.67, 21.657], [0.127, 1.419, 21.656], [8.848, 2.752, 19.865], [5.387, 5.26, 22.139], [0.132, 9.391, 21.857], [7.137, 6.669, 21.66], [5.434, 5.531, 19.96], [3.633, 9.39, 21.85], [8.882, 3.82, 23.671], [8.931, 4.179, 18.482], [1.772, 4.045, 17.468], [3.636, 7.922, 23.243], [8.739, 9.479, 18.225], [0.134, 7.924, 23.25], [8.884, 5.261, 22.146], [0.034, 0.014, 18.061], [5.386, 1.377, 23.603], [7.135, 7.921, 23.247], [3.633, 1.416, 21.651], [7.374, 3.012, 17.725], [7.137, 9.388, 21.852], [5.386, 6.626, 23.616], [10.382, 7.803, 13.048], [0.133, 2.673, 23.241], [5.12, 2.546, 16.101], [5.385, 0.004, 22.134], [0.136, 6.671, 21.665], [8.882, 9.072, 23.675], [1.883, 0.008, 22.14], [5.382, 3.818, 23.663], [7.006, 6.838, 19.606], [0.489, 7.573, 17.467], [9.282, 6.034, 16.002], [8.845, 5.499, 20.072], [1.883, 1.381, 23.607], [8.883, 0.008, 22.14], [7.038, 1.673, 19.506], [1.888, 5.261, 22.141], [8.916, 1.065, 15.525], [8.881, 1.378, 23.614], [5.242, 2.697, 19.193], [7.401, 5.582, 18.006], [2.067, 2.525, 16.153], [1.809, 10.199, 15.982], [6.742, 3.161, 12.552], [9.0, 7.951, 19.438], [0.377, 1.224, 16.223], [5.25, 8.031, 19.712], [6.983, 1.727, 16.114], [1.908, 9.261, 17.869], [6.702, 7.565, 12.925], [3.527, 5.003, 17.978], [8.088, 9.824, 14.686], [4.444, 7.686, 15.508], [6.688, 0.851, 14.041], [4.929, 9.742, 16.105], [3.553, 0.923, 15.364], [10.321, 2.712, 17.716], [5.433, 4.213, 17.511], [6.617, 5.596, 13.106], [1.071, 9.139, 12.296], [9.771, 3.437, 11.338]]}, "structure_after_r2SCAN": {"cell_angstrom": [10.5, 10.5, 29.0], "elements": "O Si O Si O O Si Si O Si O Si O O O O Si O O O O Si Si O O O Si O O O O O Si O O O O Si O O O O Si O O Si Si Si O O O Si O O Si O O O O O O Si Si O O O O O Si Si Si Si O O O O O Hf O Hf O Hf O O O O Hf O O O Hf O O O Hf Hf O O O O O Hf O O O Hf O O O O O Hf Hf Hf Hf Hf Hf O O Hf O O O O Hf Hf O Hf O O Hf O Hf O O O O Hf Hf Hf O O O O O O O O In O In In In O In Ho O O Ho O In O O O", "tags": "11000111100000111010100001100110101010001001010000001100100111111111110012121112111122121221121111122122122212211212212221221212222211112212121111111111111111111111", "positions_angstrom": [[2.616, 0.582, 13.189], [6.689, 1.664, 12.519], [5.775, 4.204, 5.586], [0.482, 7.724, 6.229], [7.397, 4.171, 7.596], [2.949, 3.801, 10.002], [5.753, 0.847, 9.985], [3.91, 7.598, 11.531], [6.457, 5.122, 10.545], [7.151, 4.893, 6.149], [1.87, 5.605, 8.465], [2.647, 4.184, 8.475], [4.549, 8.046, 6.487], [10.038, 4.964, 7.461], [6.604, 2.202, 9.563], [3.104, 0.615, 17.942], [6.354, 6.575, 9.852], [0.224, 9.252, 5.685], [7.653, 7.577, 9.685], [6.677, 8.81, 7.6], [5.53, 1.043, 11.56], [1.114, 0.074, 6.138], [10.056, 5.0, 5.83], [2.691, 8.866, 8.39], [0.391, 0.531, 7.506], [9.873, 6.042, 12.422], [2.953, 4.782, 11.298], [0.072, 7.45, 7.805], [1.223, 1.496, 5.356], [1.477, 4.585, 11.925], [8.286, 8.747, 12.922], [8.544, 4.627, 5.325], [3.098, 9.922, 9.64], [0.797, 4.043, 5.349], [4.317, 4.482, 12.116], [3.434, 2.932, 5.641], [6.793, 10.101, 9.889], [5.918, 7.465, 7.118], [4.088, 4.281, 7.74], [10.306, 6.548, 5.347], [0.955, 5.757, 15.907], [8.363, 1.619, 7.691], [0.286, 5.98, 8.485], [0.301, 1.269, 12.176], [2.669, 10.062, 6.191], [5.959, 4.655, 12.088], [9.507, 0.617, 8.313], [7.537, 9.067, 8.946], [5.611, 6.534, 8.411], [2.092, 7.518, 6.177], [8.942, 9.605, 8.418], [4.738, 3.371, 6.543], [8.201, 1.332, 11.992], [9.716, 1.26, 9.793], [7.131, 2.637, 8.081], [1.788, 3.089, 7.603], [10.309, 5.685, 9.982], [5.706, 2.26, 7.314], [6.842, 6.506, 6.181], [6.257, 8.462, 14.789], [4.376, 0.392, 9.234], [9.592, 1.854, 11.301], [-0.145, 6.927, 16.021], [5.498, 7.432, 10.98], [3.038, 6.381, 10.946], [4.133, 7.695, 13.105], [3.554, 8.963, 10.838], [1.992, 0.315, 10.41], [1.564, 0.216, 12.052], [-0.059, 4.91, 11.433], [1.808, 2.898, 5.965], [3.081, 8.616, 6.825], [0.148, 7.906, 14.716], [1.374, 9.425, 23.546], [6.558, 0.634, 17.774], [4.874, 9.423, 23.542], [-0.312, 5.471, 18.168], [-0.176, 7.094, 19.404], [3.284, 8.263, 17.514], [3.125, 3.025, 23.109], [1.316, 0.699, 19.937], [3.063, 1.917, 19.463], [8.357, 9.049, 16.261], [6.442, 8.508, 17.819], [3.127, 4.495, 21.718], [6.626, 4.494, 21.727], [7.083, 7.256, 16.311], [1.383, 6.982, 23.491], [8.274, 0.593, 19.818], [-0.376, 4.498, 21.73], [6.624, 3.021, 23.113], [1.466, 3.074, 19.067], [5.242, 6.36, 16.005], [8.374, 6.981, 23.498], [3.137, 6.974, 19.312], [-0.324, 1.871, 19.407], [4.938, 0.605, 19.85], [1.454, 8.339, 19.439], [1.454, 5.89, 19.942], [1.378, 4.174, 23.538], [6.628, 1.768, 21.527], [4.723, 9.814, 18.118], [3.132, 7.023, 21.532], [-0.384, 1.772, 21.532], [8.344, 3.09, 19.745], [4.877, 5.612, 22.015], [-0.378, 9.743, 21.733], [6.627, 7.021, 21.536], [4.934, 5.872, 19.834], [3.123, 9.743, 21.726], [8.372, 4.172, 23.546], [8.435, 4.508, 18.365], [1.299, 4.382, 17.373], [3.126, 8.274, 23.119], [8.25, 9.826, 18.147], [-0.376, 8.276, 23.126], [8.374, 5.613, 22.022], [-0.453, 0.345, 17.959], [4.875, 1.729, 23.478], [6.624, 8.273, 23.123], [3.123, 1.768, 21.527], [6.892, 3.336, 17.572], [6.626, 9.74, 21.728], [4.876, 6.979, 23.492], [10.116, 7.942, 12.905], [-0.377, 3.025, 23.116], [4.701, 2.829, 15.914], [4.875, 0.357, 22.009], [-0.374, 7.024, 21.541], [8.372, 9.424, 23.55], [1.373, 0.36, 22.015], [4.872, 4.171, 23.539], [6.502, 7.161, 19.495], [0.049, 7.874, 17.35], [8.814, 6.364, 15.856], [8.33, 5.832, 19.944], [1.372, 1.733, 23.483], [8.372, 0.361, 22.016], [6.538, 2.022, 19.391], [1.377, 5.614, 22.016], [8.524, 1.343, 15.411], [8.37, 1.73, 23.49], [4.743, 3.037, 19.028], [6.921, 5.914, 17.882], [1.65, 2.849, 16.088], [1.345, 10.534, 15.869], [6.577, 3.253, 12.519], [8.522, 8.284, 19.32], [-0.053, 1.568, 16.14], [4.748, 8.375, 19.603], [6.561, 1.979, 15.988], [1.423, 9.59, 17.752], [6.439, 7.669, 12.948], [3.061, 5.318, 17.842], [7.832, 10.043, 14.571], [4.021, 8.035, 15.396], [6.396, 0.992, 13.959], [4.498, 10.057, 16.003], [3.132, 1.211, 15.333], [9.843, 3.044, 17.602], [4.949, 4.511, 17.315], [6.548, 5.699, 13.126], [0.897, 9.198, 12.152], [9.647, 3.494, 11.313]]}, "notes_on_the_results": {"known_limit": "Where our DFT code holds a lanthanide's 4f shell in the core, it uses pslibrary's PAW files with an added f projector. That projector was set by agreement with VASP, so a repeat in VASP isn't wholly independent. "}, "run_times": ["melt and quench of 2 cells with the learned potential PET-MAD, 64 runs (164 atoms): 1,989 to 6,169 s each on 4 vCPUs (AMD EPYC, Intel Xeon).", "r²SCAN relaxation in our DFT code, 128 runs (164 atoms): 141 to 1,187 s each on 16 vCPUs (AMD EPYC, Intel Xeon).", "HSE06 single point in our DFT code, 4 runs (164 atoms): 423 to 1,317 s each on 16 vCPUs (AMD EPYC, Intel Xeon)."]}